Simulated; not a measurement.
{"material": "amorphous As₄₄Sb₁₇Si₉Se₃₀", "nominal_atomic_percent": {"As": 44.0, "Sb": 17.0, "Se": 30.0, "Si": 9.0}, "how_its_cells_were_made": "A learned potential (a NEP) cooled 6 melts of about 100 atoms (starting temperature 1200 K) at 0.7 K/ps, under 0.3 GPa, and another, PET-MAD, annealed them. VASP, in r²SCAN+rVV10 without spin, then relaxed each glass's atoms and volume at 0 K. The melts were cooled under a load, which was chosen to bring six trial glasses near their measured densities. So fast a quench leaves more disorder than a real glass has, and the composition may really crystallise or unmix.", "cell": "Number 2 of 6. One cell's values scatter about the glass's.", "atoms_in_the_cell": {"As": 45, "Sb": 17, "Se": 31, "Si": 9}, "structure": {"method": "A learned potential's quench, last relaxed in r²SCAN+rVV10 by our DFT code.", "cubic_cell_side_angstrom": 14.153, "positions_angstrom": {"As": [[0.48, 2.7, 7.83], [12.08, 0.85, 12.54], [12.85, 13.94, 7.47], [2.36, 13.57, 3.39], [2.2, 11.43, 4.77], [2.23, 11.58, 12.14], [11.22, 11.43, 12.57], [6.85, 14.04, 10.04], [13.87, 5.73, 13.0], [10.49, 8.52, 0.47], [1.8, 4.84, 10.68], [8.84, 14.13, 12.71], [4.88, 12.57, 9.66], [0.43, 12.81, 10.86], [4.28, 12.4, 5.9], [0.08, 1.74, 4.34], [12.98, 1.5, 9.29], [13.16, 12.83, 12.82], [5.09, 0.42, 13.11], [3.22, 6.59, 5.41], [7.26, 11.43, 3.03], [1.82, 1.28, 11.24], [8.5, 4.65, 1.28], [12.25, 9.23, 13.1], [3.42, 6.67, 2.89], [6.04, 1.86, 11.26], [3.35, 4.7, 12.66], [7.94, 2.27, 12.87], [3.32, 10.35, 2.84], [1.56, 5.18, 2.21], [1.71, 8.43, 2.45], [14.14, 13.96, 2.77], [10.96, 2.51, 8.19], [0.82, 0.62, 6.47], [10.13, 5.2, 3.08], [12.24, 5.65, 0.7], [3.54, 13.62, 11.5], [2.03, 2.72, 13.29], [10.1, 3.19, 12.02], [5.92, 11.02, 7.23], [0.02, 3.55, 11.91], [1.69, 8.54, 5.65], [3.45, 12.4, 1.45], [10.41, 0.28, 10.77], [11.81, 1.94, 4.75]], "Sb": [[10.66, 13.99, 0.51], [6.0, 0.71, 6.04], [9.88, 10.88, 2.26], [13.79, 7.05, 6.55], [12.87, 12.31, 4.53], [5.8, 9.17, 2.63], [2.84, 2.76, 2.22], [2.83, 2.78, 9.26], [13.35, 11.61, 8.81], [11.92, 4.09, 6.3], [10.68, 11.84, 10.02], [6.76, 12.45, 13.17], [9.88, 4.46, 9.65], [8.86, 4.51, 5.43], [7.82, 12.53, 5.89], [2.67, 7.57, 9.14], [9.97, 5.59, 13.38]], "Se": [[5.26, 3.42, 1.48], [12.93, 3.37, 1.25], [5.81, 6.22, 8.45], [7.19, 6.76, 1.47], [12.92, 6.91, 4.1], [12.87, 10.32, 2.77], [9.44, 13.98, 7.46], [12.8, 5.17, 9.6], [6.46, 5.48, 4.48], [4.26, 8.8, 10.81], [0.55, 8.55, 10.33], [12.29, 9.61, 6.47], [7.58, 3.22, 8.65], [2.6, 9.64, 7.57], [11.34, 8.09, 11.15], [3.75, 2.97, 4.7], [1.43, 5.08, 5.92], [8.7, 9.39, 13.21], [6.93, 13.22, 1.5], [7.82, 8.96, 9.34], [3.34, 13.41, 7.98], [5.23, 9.3, 0.05], [6.71, 6.38, 12.01], [10.5, 13.02, 3.91], [1.84, 8.24, 0.03], [1.42, 12.31, 0.16], [9.64, 9.03, 4.04], [9.27, 6.84, 6.74], [6.18, 9.01, 5.91], [9.56, 1.92, 1.63], [7.41, 1.92, 4.2]], "Si": [[1.84, 5.94, 14.1], [7.32, 7.7, 7.46], [6.14, 7.65, 10.2], [7.02, 7.92, 13.7], [7.6, 1.02, 8.08], [11.9, 8.94, 4.38], [13.25, 6.91, 10.91], [5.75, 3.48, 3.73], [11.2, 3.09, 2.75]]}}, "density": {"method": "The volume that VASP's r²SCAN+rVV10 gave after the learned potential's quench.", "known_error": "It was about 4% under the measured density in 32 chalcogenide glasses and films.", "g_per_cm3": 4.77}, "thermal_conductivity": {"method": "Calculated by the harmonic theory of Allen and Feldman, in r²SCAN+rVV10 without spin, by our plane-wave PAW DFT code. That relaxed the cell's atoms again at its volume, to 0.003 eV/Å, and found its force constants by perturbation theory, at 300 eV and Γ. They were interpolated to 4×4×4 wavevectors, with the long-ranged forces of the Born charges. A mode's diffusivity sums its couplings to the others by the heat flux, and we gave that sum's delta function a Gaussian's standard deviation of 0.42 meV, which is four spacings of the lower half of the modes. The modes have Bose–Einstein statistics, and the structure is frozen at every temperature. Anharmonicity, the long free paths of sound waves, any electrons' heat and a film's interfaces are left out.", "known_error": "It usually reads low, and it failed its check on changes. For about 35 chalcogenide glasses and films at room temperature, it gave a median of about 0.75 of the measured value, and 0.6 to 1.15 for eight in ten. Most bulk selenides read about 0.7, as did Ge₂Sb₂Te₅, the best-measured film, while one laboratory's films and two Te-rich glasses mostly read high. It followed the changes among bulk Ge–Ga–Se glasses, but among like tellurides it did worse than assuming none. Other temperatures are unchecked, and many such glasses soften or crystallise below 600 K.", "at_300_k_w_per_m_k": 0.17, "along_x_y_and_z_at_300_k_w_per_m_k": [0.167, 0.159, 0.186], "by_temperature_w_per_m_k": {"100 K": 0.154, "150 K": 0.163, "200 K": 0.167, "250 K": 0.169, "300 K": 0.17, "400 K": 0.171, "500 K": 0.172, "600 K": 0.172}}, "dielectric_response": {"method": "Perturbation theory in r²SCAN+rVV10 by our DFT code, on one shifted k-point, with the ions' part from the harmonic modes at Γ. One soft mode can dominate that part in a cell.", "known_error": "These weren't checked against measurements, and defect levels in a quenched cell's gap can inflate them. In 99 chalcogenide cells the electronic constant was a median 6% above that of a method in VASP, and the static one 9%. In this cell, the program warned that the k-points may be too few for this response.", "electronic_dielectric_constant": 15.0, "static_dielectric_constant": 25.1, "mean_born_charges_e": {"As": -0.01, "Sb": 2.16, "Se": -1.87, "Si": 2.41}}, "run_times": ["r²SCAN+rVV10 relaxation, perturbation theory with a field and Allen–Feldman sums in our DFT code (102 atoms): 931 s on 16 vCPUs (AMD EPYC)."]}